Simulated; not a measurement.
{"formula": "Ho2SbO2", "space_group": "I4/mmm", "property": "plasma frequency and Fermi velocity", "method": {"name": "r²SCAN", "program": "Our DFT code and BoltzTraP2 26.3.1", "known_error": "In our tests on 28 metals, its plasma frequencies missed the measured ones by 13% in the median and were mostly too high, most of all in the magnets Fe and FeSn, at 1.7 and 2.6 times the measured."}, "notes": ["BoltzTraP2 interpolated the bands from 3562 irreducible k-points. The sums over the Fermi surface are at 300 K, without spin–orbit coupling. The plasma frequency is Drude's, unscreened. All electrons are taken to have one mean free path λ, which isn't calculated. Correlations that make electrons heavier are left out.", "The remaining notes are on the crystal's structure and ground state.", "Ho is calculated as trivalent, with its 4f electrons held in the core, so their moment and levels are left out. Its PAW file is pslibrary's, regenerated with an added f projector that was set by agreement with VASP.", "The ground state's values with spin–orbit coupling are our DFT code's without it, plus the changes that VASP finds in r²SCAN, since our DFT code can't add it with our PAW files that hold 4f electrons in the core."], "values": {"plasma_frequency_eV": 4.86, "rms_fermi_velocity_1e5_m_per_s": 11.9, "resistivity_times_mean_free_path_1e-16_ohm_m2": 24.7, "lowest_plasma_frequency_eV": 0.33, "highest_plasma_frequency_eV": 5.94, "resistivity_times_mean_free_path_along_best_axis_1e-16_ohm_m2": 16.5, "resistivity_times_mean_free_path_along_worst_axis_1e-16_ohm_m2": null}, "structure": {"cell": {"a": 3.81, "c": 13.201}, "sites": [["Ho", "4e", 0, 0, 0.3337], ["Sb", "2a", 0, 0, 0], ["O", "4d", 0, 0.5, 0.25]], "relaxed_in": "r²SCAN", "starting_structure": "a calculated one from the Materials Project"}, "ground_state": {"method": "r²SCAN", "program": "our DFT code", "energy_above_hull_meV_per_atom": 0, "magnetic_order_without_4f_moments": "none"}, "notes_on_the_results": {"notes": ["The plasma frequency is 5.94 eV in the ab plane and 0.33 along c, with a root mean square of 4.86.", "The resistivity times λ is 16.5 × 10⁻¹⁶ Ω m² in the ab plane and 5100 along c, with a harmonic mean of 24.7. A product of over 999 isn't given as a value, since it is only rough, and the k-mesh's noise can make it far too low."]}, "run_times": {"this_property": ["Our DFT code, r²SCAN single point with band energies, 6 runs (5 atoms, 512 k-points): from 10 s (bands at 87 k-points) to 19 s (bands at 320 k-points) on 4 vCPUs (AMD EPYC), summing to 84 s.", "Our DFT code, r²SCAN single point with band energies, 4 runs (5 atoms, 512 k-points): from 7 s (bands at 525 k-points) to 15 s (bands at 1,781 k-points) on 16 vCPUs (AMD EPYC), summing to 47 s.", "BoltzTraP2, band interpolation and Boltzmann transport, 4 runs (5 atoms, 2 bands): from 5 s (210 irreducible k-points) to 15 s (1,368 irreducible k-points) on 4 vCPUs, summing to 32 s.", "BoltzTraP2, band interpolation and Boltzmann transport (5 atoms, 2 bands, 3,562 irreducible k-points): 62 s on 32 vCPUs (AMD EPYC).", "Together these used 53 vCPU-minutes."]}}